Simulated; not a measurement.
{"formula": "LaYNi3", "space_group": "Cmcm", "property": "orbital make-up of the electronic states", "method": {"name": "r²SCAN, with Löwdin's projections of the states", "program": "our DFT code", "known_error": "In our tests on 61 crystals, our DFT code and VASP agreed within 0.05 eV on a centre and 1 point on a share nine times in ten, but another choice of orbitals often changes a share by 10 to 60% of itself, and typically moves a centre by 0.1 eV, or by 0.3 for an early metal's d and 0.7 for a metal's p."}, "notes": ["Our DFT code projects the states on free atoms' orbitals, made orthogonal by Löwdin's method, and our own script averages over energy, so counts and shares are approximate.", "A shell's centre is the mean energy of the middle 80% of its filled states, over all its element's atoms, and its marks are the means around their 10% and 90% points. Its count includes its share of the bonds, so a formally empty shell has one too.", "Energies are from the Fermi level, and states are counted down to −12 eV, or −17 for La 5d and Y 4d. A shell may have gaps between its marks, so its centre is a mean and needn't be a level. Weight in a distant band can pull a mark far out, and the centre too.", "Densities of states are of both spins, and are converged to about 5%, except beside narrow peaks and in dips. Those at the Fermi level are averaged over about 0.1 eV, so beside a steep edge they take in its tail.", "The rest of the states lies in shells that aren't named, such as most elements' outer s, or in no orbital, as between the atoms. Most metals' empty p shells aren't projected on, so their neighbours' counts and shares take in part of that weight.", "The d shells of La and Y are wide enough to take in part of the neighbours' states, so their weight in the filled states and at the Fermi level can be too high.", "The f shell of La is empty in the free atom, so its count is mixed in from other states, and its weight in the filled states and at the Fermi level depends much on the projection."], "caution": "The crystal's structure or ground state is in some doubt; see the notes after the results.", "values": {"filled_shells": {"La 5d": {"electrons_per_atom": 2.3, "centre_eV": -2.52, "lower_mark_eV": -4.4, "upper_mark_eV": -0.5}, "La 4f": {"electrons_per_atom": 0.2, "centre_eV": -1.91, "lower_mark_eV": -3.1, "upper_mark_eV": -0.6}, "Y 4d": {"electrons_per_atom": 2.1, "centre_eV": -2.07, "lower_mark_eV": -3.7, "upper_mark_eV": -0.5}, "Ni 3d": {"electrons_per_atom": 8.9, "centre_eV": -1.98, "lower_mark_eV": -3.0, "upper_mark_eV": -1.0}}, "states_at_the_fermi_level_per_eV_per_atom": 0.83, "mean_states_per_eV_per_atom_in_ranges_from_the_fermi_level": {"−1.5 to 0 eV": 1.37, "−0.3 to 0 eV": 0.64, "0 to 0.3 eV": 0.86, "0 to 1.5 eV": 0.95}, "shares_at_the_fermi_level_percent": {"Ni 3d": 49, "La 5d": 19, "Y 4d": 14, "La 4f": 1, "the rest": 17}, "states_at_the_fermi_level_per_eV_per_atom_of_its_element": {"La 5d": 0.78, "La 4f": 0.061, "Y 4d": 0.58, "Ni 3d": 0.68}}, "structure": {"cell": {"a": 3.997, "b": 24.258, "c": 4.01}, "sites": [["La", "4c", 0, 0.0721, 0.25], ["Y", "4c", 0, 0.7954, 0.25], ["Ni", "4c", 0, 0.3773, 0.25], ["Ni", "4c", 0, 0.4744, 0.25], ["Ni", "4c", 0, 0.6753, 0.25]], "relaxed_in": "r²SCAN", "starting_structure": "a calculated one from the Alexandria database"}, "ground_state": {"method": "r²SCAN", "program": "our DFT code", "energy_above_hull_meV_per_atom": 23, "magnetic_order": "antiferromagnetic", "kind_of_order_is_decided_in_this_method": false}, "notes_on_the_results": {"notes": ["Within 1.5 eV of the Fermi level the density of states, per eV and atom and averaged over about 0.1 eV, is highest (2.65) at −1.15 eV. Within 1.5 eV of the Fermi level it is lowest (0.36) at −0.60 eV.", "The remaining notes are on the crystal's structure and ground state.", "The magnetic order is undecided, since the lowest states are too close to rank with confidence. Only some starts reach its moments, and DFT often gives such a metal moments that the real one lacks, so this one's may not be real."]}, "run_times": {"this_property": ["Our DFT code, r²SCAN single point with density of states (20 atoms, 135 k-points, 864-point k-mesh for the density of states, spin-polarised): 9.9 min on 16 vCPUs (AMD EPYC)."]}}